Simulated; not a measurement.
{"formula": "ZnTa2O6", "space_group": "P4_2/mnm", "property": "relaxed structure and ground state", "method": {"name": "RPBE", "program": "dft", "in_general": "The crystal is relaxed with density functional theory in a plane-wave PAW code, using RPBE, a GGA functional, with spin. DFT starts from a learned potential's guess (PET-MAD or PET-OMat) where that lies near the starting structure, and from the starting structure too where the guess goes far. A few collinear magnetic orders are tried wherever a moment survives, and the relaxation keeps the starting symmetry unless such an order lowers it. All this is at 0 K, for perfectly ordered crystals, without zero-point energy, spin–orbit coupling, a Hubbard U or long-range dispersion forces.", "caveats": ["This is the trirutile form. The usual form is orthorhombic, so a measurement may be of that."]}, "values": {"volume_Å3_per_atom": 12.1, "density_g_per_cm3": 7.98, "formation_energy_eV_per_atom": -2.361, "band_gap_eV": 2.91, "least_direct_gap_eV": 2.91, "magnetic_order": "none"}, "structure": {"cell": {"a": 4.84, "c": 9.3}, "sites": [["Zn", "2a", 0, 0, 0], ["Ta", "4e", 0, 0, 0.3314], ["O", "4f", 0.314, 0.314, 0], ["O", "8j", 0.2943, 0.2943, 0.3207]], "relaxed_in": "RPBE", "starting_structure": "a calculated one from the Materials Cloud three-dimensional crystals database, as copied in the data set Massive Atomic Diversity", "before_relaxation": {"space_group": "P4_2/mnm", "cell": {"a": 4.741, "c": 9.156}, "sites": [["Zn", "2a", 0, 0, 0], ["Ta", "4e", 0, 0, 0.332], ["O", "4f", 0.3104, 0.3104, 0], ["O", "8j", 0.2954, 0.2954, 0.3232]]}}, "notes_on_the_results": {"notes": ["Relaxed ZnTa₂O₆: space group P4_2/mnm, 18 atoms in the primitive cell, 12.10 Å³ per atom, 7.98 g/cm³", "Neighbours: Zn has 6 O (2 at 2.15 and 4 at 2.18 Å) [ZnO₆ octahedron, angles 80 to 100°]. Ta has 6 O (2 at 2.00 and 4 at 2.02 Å) [TaO₆ octahedron, angles 78 to 96°]. O1 has 2 Ta at 2.02 Å and 1 Zn at 2.15 Å. O2 has 2 Ta at 2.00 and 2.02 Å and 1 Zn at 2.18 Å. The shortest Zn–Ta distance is 3.08 Å and Ta–Ta 3.14 Å.", "Formation energy: −2.361 eV per atom, from hcp Zn (space group P6_3/mmc), bcc Ta (space group Im-3m) and O₂ molecules.", "Magnetism: no moments survive from a start with parallel spins.", "Band gap (RPBE): 2.91 eV, direct, at Γ."]}, "run_times": {"this_calculation": ["RPBE single point, 2 runs (18 atoms): 11 s (75 k-points, spin-polarised) and 13 s (192 k-points) on 4 vCPUs (Intel Xeon).", "RPBE relaxation (18 atoms, 75 k-points, 7 steps): 15 s on 4 vCPUs (Intel Xeon).", "RPBE single point with band energies, 2 runs (18 atoms, 75 k-points): 9 s (bands at 3 k-points) and 15 s (bands at 45 k-points) on 4 vCPUs (Intel Xeon).", "Together these used 4.2 vCPU-minutes."]}}